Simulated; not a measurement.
{"formula": "LiAc(CO3)2", "space_group": "C2/c", "property": "spin–orbit splittings at the band edges", "method": {"name": "r²SCAN with spin–orbit coupling", "program": "dft", "known_error": "In our tests on 11 semiconductors with no atom heavier than tellurium, r²SCAN's split-off energies were typically 5% under the measured ones (in Carrier and Wei, arXiv:cond-mat/0403409), while its gaps are usually too narrow, and its spin splittings have had only one test against measurement (Sakano et al., arXiv:1205.3005)."}, "notes": ["The bands, and so the gap, were made self-consistent with spin–orbit coupling, with no atom moved.", "The crystal has an inversion, which with time reversal keeps every level twofold, so no band's spins are split.", "Coordinates of k are in the reciprocal axes of the conventional cell.", "The remaining notes are on the crystal's structure and ground state.", "The gap in r²SCAN is typically 20 to 30% too narrow, by our tests."], "structure": {"cell": {"a": 10.487, "b": 8.003, "c": 7.026, "beta": 125.43}, "sites": [["Li", "4e", 0, 0.2482, 0.25], ["Ac", "4e", 0, 0.8037, 0.25], ["C", "8f", 0.2339, 0.4373, 0.6248], ["O", "8f", 0.1221, 0.091, 0.2003], ["O", "8f", 0.1275, 0.3283, 0.5583], ["O", "8f", 0.2043, 0.4224, 0.0189]], "relaxed_in": "r²SCAN", "starting_structure": "a guess, made by putting other elements into another crystal's structure, and relaxing or resizing it with learned potentials"}, "values": {"r²SCAN_gap_without_the_coupling_eV": 5.93, "r²SCAN_gap_with_the_coupling_eV": 5.92, "valence_top_at": "near k = (0, 0.54, 0)", "conduction_bottom_at": "near k = (0.48, 0, −0.26)", "valence_spin_splitting_meV": 0, "valence_spin_splitting_coefficient_α_eV_Å": 0, "conduction_spin_splitting_meV": 0, "conduction_spin_splitting_coefficient_α_eV_Å": 0}, "ground_state": {"method": "r²SCAN", "program": "dft", "energy_above_hull_meV_per_atom": 0, "magnetic_order": "none"}, "notes_on_the_results": {"notes": ["Without the coupling, neither edge is a threefold level that lies clear of the other bands, so no split-off energy is given."]}, "run_times": {"this_property": ["r²SCAN+SOC single point with band energies (20 atoms, 45 k-points, with a search for the band edges over many further k-points): 12 min on 16 vCPUs (Intel Xeon)."]}}